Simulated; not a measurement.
{"formula": "Ba2OS", "space_group": "Pnma", "property": "effective masses", "method": {"name": "r²SCAN+rVV10 without spin–orbit coupling or phonons, as the bare bands' conductivity masses, averaged over each edge's carriers at 300 K", "program": "The DFT code and BoltzTraP2 26.3.1", "known_error": "We have no test on bands as narrow as its holes', whose masses depend strongly on the functional, and whose real carriers often hop as small polarons, while in our tests the electrons' masses of 12 semiconductors were 8% off HSE06's."}, "notes": ["A carrier's mass is the harmonic mean over directions.", "The distance to the next band is the least at one k-point, among the states within 0.1 eV of the edge.", "Coordinates of k are in the reciprocal axes of the conventional cell.", "The remaining notes are on the crystal's structure and ground state.", "The gap in r²SCAN+rVV10 is typically 20 to 30% too narrow, by our tests."], "caution": "Some of these results are doubtful; see the notes after them.", "values": {"electron_mass_mₑ": 0.57, "electron_masses_by_direction_mₑ": {"along b": 0.43, "along a": 0.66, "along c": 0.72}, "electron_density_of_states_mass_mₑ": 0.55, "effective_density_of_conduction_states_at_300_K_per_cm3": 1e+19, "conduction_bottom_at": "Γ", "distance_to_the_next_conduction_band_eV": 0.11, "hole_mass_mₑ": 3.4, "hole_masses_by_direction_mₑ": {"along a": 2.0, "along b": 4.4, "along c": 6.1}, "hole_density_of_states_mass_mₑ": 4.4, "effective_density_of_valence_states_at_300_K_per_cm3": 2.3e+20, "valence_top_at": "near k = (0, 0.43, 0)", "distance_to_the_next_valence_band_eV": 0.0}, "structure": {"cell": {"a": 6.467, "b": 4.361, "c": 16.866}, "sites": [["Ba", "4c", 0.1815, 0.25, 0.1858], ["Ba", "4c", 0.2589, 0.25, 0.9213], ["O", "4c", 0.2971, 0.25, 0.329], ["S", "4c", 0.2478, 0.25, 0.565]], "relaxed_in": "r²SCAN+rVV10", "starting_structure": "a calculated one from the Open Quantum Materials Database"}, "ground_state": {"method": "r²SCAN+rVV10", "program": "dft", "energy_above_hull_meV_per_atom": 129, "magnetic_order": "none"}, "notes_on_the_results": {"notes": ["HSE06 puts the valence top at Γ, so the holes' masses may differ from these.", "The remaining notes are on the crystal's structure and ground state.", "Another structure of this formula, one built by analogy with a form of Ba₂OTe, in space group P4/nmm, lies 32 meV per atom below the crystal."]}, "run_times": {"this_property": ["r²SCAN+rVV10 single point with band energies, 6 runs (16 atoms, 24 k-points): from 6 s (bands at 32 k-points) to 25 s (bands at 320 k-points) on 16 vCPUs, summing to 1.8 min.", "r²SCAN+rVV10 single point with band energies (16 atoms, 24 k-points, bands at 1 k-point): 11 s on 4 vCPUs (Intel Xeon).", "BoltzTraP2, band interpolation and Boltzmann transport (16 atoms, 12 bands, 480 irreducible k-points): 10 s on 4 vCPUs (Intel Xeon).", "Together these used 30 vCPU-minutes."]}}